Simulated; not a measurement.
{"formula": "HfSe2", "space_group": "P-3m1", "property": "Raman spectrum", "method": {"name": "harmonic modes at Γ, from force constants by displacements in r²SCAN+rVV10, and Born charges and Raman tensors by perturbation theory in r²SCAN, with Placzek's formula for a powder's areas at 532 nm and 300 K, off resonance", "program": "The DFT code, with our own scripts for the modes, their symmetries and their areas", "known_error": "In our tests on 40 insulators, half of 110 measured Raman lines were met within 1.4%, and nine in ten within 7%; the line of largest area was the one that is measured strongest in 8 of 10 crystals (whose spectra we took from memory), and no efficiency was set against a measured one."}, "notes": ["Strongest means of largest area. Widths aren't calculated, and a narrow line may stand taller.", "The values leave out spin–orbit coupling.", "The remaining notes are on the crystal's structure and ground state.", "With spin–orbit coupling a gap in r²SCAN+rVV10 is usually too narrow, so it needn't be nearer the real one than the gap without."], "caution": "Some of these results are doubtful; see the notes after them.", "values": {"lines_allowed_by_symmetry": 2, "strongest_line_cm-1": 203, "strongest_line_percent_of_area": 83, "strongest_line_efficiency_1e-9_per_cm_per_sr": 5200, "total_efficiency_1e-9_per_cm_per_sr": 6200, "lines": [{"frequency_cm-1": 153, "symmetry": "Eg", "area_percent_of_strongest": 20, "kinetic_energy_and_motion": "Se 100%"}, {"frequency_cm-1": 203, "symmetry": "A1g", "area_percent_of_strongest": 100, "kinetic_energy_and_motion": "Se 100%"}], "optical_modes_by_where_symmetry_allows_them": {"Raman": "A1g + Eg", "infrared": "A2u + Eu"}, "mean_electronic_permittivity": 9.49}, "measured": ["Measured: electronic permittivity 8.05 (in the basal plane, infrared reflectivity).", "Measured: electronic permittivity 7.25 (in the basal plane, FTIR micro-reflectance)."], "structure": {"cell": {"a": 3.752, "c": 6.207}, "sites": [["Hf", "1a", 0, 0, 0], ["Se", "2d", "1/3", "2/3", 0.2511]], "relaxed_in": "r²SCAN+rVV10", "starting_structure": "a calculated one from the Materials Project"}, "ground_state": {"method": "r²SCAN+rVV10", "program": "dft", "energy_above_hull_meV_per_atom": 0, "magnetic_order": "none"}, "notes_on_the_results": {"notes": ["With a least direct gap of only 1.76 eV in r²SCAN+rVV10, the Raman strengths are rough, and in our test a gap of 1.2 eV gave ZnO the wrong strongest line. They grow fast as a gap narrows, so any error in the gap shows in them, and a laser of 2.33 eV that is near the real gap, or above it, gives other strengths, by resonance.", "A separate calculation of its harmonic spectrum, by frozen waves, found no imaginary mode at its own wavevectors.", "The remaining notes are on the crystal's structure and ground state.", "At its size, the gap in r²SCAN+rVV10 is typically 20 to 40% too narrow, by our tests, and can be under half the real one."]}, "run_times": {"this_property": ["r²SCAN+rVV10 finite-difference Γ-point phonons with their ground state (3 atoms, 243 k-points): 36 s on 4 vCPUs (AMD EPYC).", "r²SCAN DFPT permittivity and Born charges with their ground state (3 atoms, 243 k-points, 864-point k-mesh for the field's response in a reduced basis): 4.0 min on 4 vCPUs (Intel Xeon).", "r²SCAN DFPT Raman tensors and χ⁽²⁾ with their ground state (3 atoms, 144 k-points, 1,568-point k-mesh for the field's response in a reduced basis): 26 min on 16 vCPUs (AMD EPYC).", "Together these used 7.3 vCPU-hours."]}}